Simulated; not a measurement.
{"series": "Capture at the levels of W_In–O_i in bixbyite In₂O₃", "what_changes": "the charge", "about": "These values are gathered from the members' own records, and the series may have further members that aren't given here. A pair of members is compared in the methods that have both. The methods disagree on it if two put it in opposite orders, each by more than any stated margin, and it's otherwise too close to tell if one is within that margin. Signs are counted likewise. A percentage is null where the mean size is within the margin. Agreement between methods doesn't show that they're right.", "quantities": [{"quantity": "the level above the valence band, in eV", "methods_and_checks": ["DFT, in supercells of 120 to 224 sites, with the screened hybrid HSE06, r²SCAN with 1/ε∞ of exact exchange (DD-r²SCAN), the middle-range hybrid HISS and plain r²SCAN. Each has its own band edges and its own curves, along the line between the two charges' minima. A small v is a vacancy. HSE06's levels passed their lab check, missing 55 measured ones, mostly in Si, Ge and GaN, by 0.13 eV on average (10% of the gap), while HISS's and r²SCAN's failed it. HSE06's differences within a host missed by 0.14 eV, nearly their own mean size, its only three in oxides were about 0.4 eV too shallow, and no gate oxide or silicon nitride was checked."], "members": [{"member": "(+3/+2)", "note": "It lies on site 2 of In's 2 kinds (6 O at a mean 2.19 Å in the crystal). +2 is never the stable charge. Its own record has further notes.", "HSE06": 1.34, "DD-r²SCAN": 1.66, "HISS": 1.91, "r²SCAN": 0.3}, {"member": "(+2/+1)", "note": "It lies on site 2 of In's 2 kinds (6 O at a mean 2.19 Å in the crystal). +2 is never the stable charge. Its own record has further notes.", "HSE06": 0.91, "DD-r²SCAN": 1.36, "HISS": 1.28, "r²SCAN": 0.26}], "agreement": {"margin": 0.03, "all methods": {"on_each_member's_sign": {"disagree": 0}, "on_each_pair's_order": {"disagree": 0}}, "DD-r²SCAN against HSE06": {"on_each_member's_sign": {"disagree": 0}, "on_each_pair's_order": {"disagree": 0}, "mean_difference": 0.385, "mean_absolute_difference_as_percent_of_the_mean_size": 34.2, "mean_absolute_difference_in_changes_between_members_as_percent_of_their_mean_size": 30.2}, "HISS against HSE06": {"on_each_member's_sign": {"disagree": 0}, "on_each_pair's_order": {"disagree": 0}, "mean_difference": 0.47, "mean_absolute_difference_as_percent_of_the_mean_size": 41.8, "mean_absolute_difference_in_changes_between_members_as_percent_of_their_mean_size": 46.5}, "r²SCAN against HSE06": {"on_each_member's_sign": {"disagree": 0}, "on_each_pair's_order": {"disagree": 0}, "mean_difference": -0.845, "mean_absolute_difference_as_percent_of_the_mean_size": 75.1, "mean_absolute_difference_in_changes_between_members_as_percent_of_their_mean_size": 90.7}}}, {"quantity": "the mean of the two charges' relaxation energies, in eV", "methods_and_checks": ["DFT, in supercells of 120 to 224 sites, with the screened hybrid HSE06, r²SCAN with 1/ε∞ of exact exchange (DD-r²SCAN), the middle-range hybrid HISS and plain r²SCAN. Each has its own band edges and its own curves, along the line between the two charges' minima. A small v is a vacancy. These missed their lab check: 20 in HSE06, mostly in GaN, were too large by 0.17 eV on average (53% of their mean), as an offset and not a factor, though changes within a host were good to 28%."], "members": [{"member": "(+3/+2)", "note": "It lies on site 2 of In's 2 kinds (6 O at a mean 2.19 Å in the crystal). +2 is never the stable charge. Its own record has further notes. HSE06's, DD-r²SCAN's and r²SCAN's rest on an extended curve. In r²SCAN the relaxation energy of W_In–O_i(+3) is from a calculated point that the curves leave out, where the carrier has partly spread.", "HISS": 2.37}, {"member": "(+2/+1)", "note": "It lies on site 2 of In's 2 kinds (6 O at a mean 2.19 Å in the crystal). +2 is never the stable charge. Its own record has further notes. r²SCAN's rests on an extended curve.", "HSE06": 1.53, "DD-r²SCAN": 1.67, "HISS": 1.8, "r²SCAN": 1.3}]}, {"quantity": "the classical barrier to capturing a hole, in eV, where the level is in the gap and the curves give one under 2.5", "methods_and_checks": ["DFT, in supercells of 120 to 224 sites, with the screened hybrid HSE06, r²SCAN with 1/ε∞ of exact exchange (DD-r²SCAN), the middle-range hybrid HISS and plain r²SCAN. Each has its own band edges and its own curves, along the line between the two charges' minima. A small v is a vacancy. These missed their lab check: half of 16 in HSE06 were 0.12 to 2.3 eV where the measured activation energy is under 0.09, so a high one doesn't show that the real capture is slow."], "members": [{"member": "(+3/+2)", "note": "It lies on site 2 of In's 2 kinds (6 O at a mean 2.19 Å in the crystal). +2 is never the stable charge. Its own record has further notes.", "HSE06": 0.29, "HISS": 0.21, "r²SCAN": 0.58}, {"member": "(+2/+1)", "note": "It lies on site 2 of In's 2 kinds (6 O at a mean 2.19 Å in the crystal). +2 is never the stable charge. Its own record has further notes. HSE06's and r²SCAN's rest on an extended curve.", "HSE06": 0.06, "DD-r²SCAN": 0.0, "HISS": 0.03}]}]}